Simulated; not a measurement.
{"formula": "LaNiBN", "space_group": "P4/nmm", "property": "vacancy", "of": {"defect": "B vacancy", "charge": 0}, "method": {"name": "r²SCAN supercell, relaxed in a fixed cell", "program": "dft", "known_error": "In 25 pure metals the vacancy's energy was 0.3 eV from the measured one on average and up to 1.1 eV off; no alloy or metallic compound was checked, and of magnetic compounds only two oxides, whose O vacancies were 0.3 and 0.9 eV too high."}, "notes": ["It is in a supercell of 64 atoms that repeats every 10.5 Å.", "In the compound the chemical potential of B is at most its element's, and wherever it is lower, the vacancy costs less by as much."], "caution": "Some of these results are doubtful; see the notes after them.", "values": {"formation_energy_with_its_atom_put_in_its_element_eV": 1.99, "the_same_with_no_atom_moved_eV": 2.52, "element_as": "α-rhombohedral B (space group R-3m)", "change_of_net_moment_muB": 0.0}, "structure": {"origin_choice": 2, "cell": {"a": 3.736, "c": 7.437}, "sites": [["La", "2c", 0.25, 0.25, 0.3231], ["Ni", "2a", 0.75, 0.25, 0], ["B", "2c", 0.25, 0.25, 0.8589], ["N", "2c", 0.25, 0.25, 0.6645]], "relaxed_in": "r²SCAN", "starting_structure": "a calculated one from the Materials Project"}, "ground_state": {"method": "r²SCAN", "program": "dft", "energy_above_hull_meV_per_atom": 4, "magnetic_order": "none"}, "notes_on_the_results": {"notes": ["The energy with no atom moved is rough, since it adds the gain by relaxing as found on the relaxation's coarser k-points.", "Relaxing moves the nearest atom, N, by 0.27 Å outwards.", "The final run's finer k-points raised the vacancy's energy by 0.13 eV, which is included. A learned potential (PET-OMat) gave DFT its first guess, and found no other low minimum by pushing the atoms around this vacancy."]}, "run_times": {"this_property": ["The learned potential PET-OMat, relaxations of a supercell with a vacancy (63 atoms, 1 defect position): 43 s on 16 vCPUs (AMD EPYC).", "r²SCAN relaxation in a fixed cell, 2 runs (3×3×3 k-mesh, 5 steps): 33 s (64 atoms) and 38 s (63 atoms) on 16 vCPUs (AMD EPYC).", "r²SCAN single point, 4 runs (63 atoms): from 25 s (3×3×3 k-mesh) to 97 s (192 k-points) on 16 vCPUs (AMD EPYC), summing to 3.7 min.", "r²SCAN single point, 2 runs (8 atoms): 7 s (216 k-points) and 18 s (1,536 k-points) on 4 vCPUs.", "Together these used 92 vCPU-minutes.", "Its runs, timed or not, include those on the perfect crystal, but not any shared ones behind its element's energy."]}}